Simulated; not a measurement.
{"formula": "Ga2SbAs", "space_group": "P-4m2", "property": "point defect", "of": {"defect": "Sb vacancy"}, "method": {"name": "r²SCAN+rVV10 supercell at one k-point, searched from several starting structures in PBEsol, corrected for its size, and set against HSE06's band edges", "program": "VASP 6.6.1, with our DFT code for the band edges and the permittivity, and pydefect 0.10.1 for the correction", "known_error": "Seven anion vacancies' levels were 0.6 eV from measured ones on average; formation energies were 0.5 eV off for Schottky and Frenkel pairs, nearly all in halides, and a like calculation of neutral oxygen vacancies was 0.8 eV off."}, "notes": ["Charges from +3 to −3 were calculated, in a supercell of 48 atoms whose images lie 11.0 Å apart. There, at one mean-value k-point, away from Γ, VASP relaxed 19 defect structures with PBEsol, and then, with r²SCAN+rVV10, the best at each charge that the defect held. A relaxation stops, often at its first step in the second functional, once it is predicted to gain under 4 meV more in the first or 8 meV in the second, and that gain is counted. One that runs out of steps may have up to 50 meV left. The size correction (after Kumagai and Oba) uses a static permittivity of 15.9. Across a direct gap of only 0.32 eV that permittivity may be too large, and so the correction too small.", "The remaining notes are on the crystal's structure and ground state.", "The ground state's two gaps alone don't show whether spin–orbit coupling has inverted the bands.", "With spin–orbit coupling a gap in r²SCAN+rVV10 is usually too narrow, unless the bands are inverted, so it needn't be nearer the real one than the gap without."], "caution": "Some of these results are doubtful; see the notes after them.", "structure": {"cell": {"a": 4.157, "c": 5.88}, "sites": [["Ga", "2g", 0, 0.5, 0.2672], ["Sb", "1a", 0, 0, 0], ["As", "1c", 0.5, 0.5, 0.5]], "relaxed_in": "r²SCAN+rVV10", "starting_structure": "an ordered model of a disordered alloy, made by putting other elements into a structure from the Materials Project or the Crystallography Open Database and relaxing it with the learned potential PET-OMat"}, "values": {"host_band_gap_eV": 0.66, "stable_charges": [1, -1], "further_charges_may_be_stable": true, "transition_levels": [{"charges": "+1/-1", "above_valence_band_eV": 0.03, "below_conduction_band_eV": 0.64}], "formation_energy_with_fermi_level_at_valence_band_top_eV": {"+3": 2.98, "+2": 2.71, "+1": 2.08, "-1": 2.13, "-2": 3.46, "-3": 4.32}, "formation_energy_with_fermi_level_in_mid_gap_eV": 1.8, "growth_for_these_energies": {"favours_the_defect": "most", "chemical_potentials_from_elements_at_0_K_eV": {"Sb": -0.41}, "in_equilibrium_with": ["the phases into which the crystal would decompose, in its place", "elemental Ga", "solid GaAs from the Materials Project"]}, "opposite_growth": {"chemical_potentials_from_elements_at_0_K_eV": {"Sb": 0.0}, "in_equilibrium_with": ["the phases into which the crystal would decompose, in its place", "elemental Sb"], "adds_to_formation_energy_eV": 0.41}}, "ground_state": {"method": "r²SCAN+rVV10", "program": "our DFT code", "energy_above_hull_meV_per_atom": 35, "magnetic_order": "none"}, "notes_on_the_results": {"notes": ["Aligned by the mean electrostatic potential, HSE06's valence-band top lies 0.14 eV below r²SCAN+rVV10's, and its conduction-band bottom 0.24 eV above r²SCAN+rVV10's, whose gap is 0.28 eV with the supercell's settings. These values leave out spin–orbit coupling, which narrows the ground state's gap by 0.18 eV. Unless it is said below, a deep level stays put while those edges move, so its depth changes by that edge's shift.", "The level (+1/−1) takes more than one electron at once, but there the charge 0 lies 0.01 eV higher by a hydrogen-like estimate, so near that a negative U isn't shown.", "At a charge of +1, its 4 nearest Ga (at first 2.61 Å away) move by up to 0.4 Å outwards and 0.5 Å inwards. At a charge of −1, its 4 nearest Ga (at first 2.61 Å away) move about 0.45 Å inwards.", "These energies put the crystal 35 meV per atom above its competing phases of other formulas, so it is taken as level with them, which narrows the chemical potentials' range or fixes them.", "At a charge of −2, where it isn't stable, the last carriers may be the band's own, which only so small a cell holds near the defect. The size correction reaches 1.7 eV, so the energy at a charge of −3 is less sure. The level (+1/−1) lies so near the valence-band top that the charge +1 may not be stable.", "The remaining notes are on the crystal's structure and ground state.", "In r²SCAN+rVV10, a gap as narrow as this crystal's is often half the real one, or less."]}, "run_times": {"this_property": ["Our DFT code, r²SCAN single point, 2 runs (4 atoms): 5 s (96 k-points) and 7 s (392 k-points) on 4 vCPUs (AMD EPYC).", "Our DFT code, r²SCAN single point with band energies, 4 runs (4 atoms): from 7 s (216 k-points, bands at 13 k-points) to 9 s (216 k-points, bands at 138 k-points) on 4 vCPUs (AMD EPYC), summing to 30 s.", "Our DFT code, HSE06 single point with band energies (4 atoms, 245 k-points, bands at 3 k-points): 44 s on 16 vCPUs (AMD EPYC).", "Our DFT code, r²SCAN DFPT Γ-point phonons, permittivity and Born charges with their ground state (4 atoms, 392 k-points, 4,400-point k-mesh for the density and further k-points of its own for the field's response): 47 s on 16 vCPUs (AMD EPYC).", "pydefect, finite-size charge corrections, 22 runs: 2 to 3 s each on 4 vCPUs (Intel Xeon), summing to 48 s.", "Its runs, timed or not, include those on the perfect crystal, and any on an element, but not those behind its hull of competing phases."]}}